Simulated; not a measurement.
{"formula": "Ir3InB2", "space_group": "Pmma", "property": "orbital make-up of the electronic states", "method": {"name": "r²SCAN, with Löwdin's projections of the states", "program": "our DFT code", "known_error": "In our tests on 61 crystals, our DFT code and VASP agreed within 0.05 eV on a centre and 1 point on a share nine times in ten, but another choice of orbitals often changes a share by 10 to 60% of itself, and typically moves a centre by 0.1 eV, or by 0.3 for an early metal's d and 0.7 for a metal's p."}, "notes": ["Our DFT code projects the states on free atoms' orbitals, made orthogonal by Löwdin's method, and our own script averages over energy, so counts and shares are approximate.", "A shell's centre is the mean energy of the middle 80% of its filled states, over all its element's atoms, and its marks are the means around their 10% and 90% points. Its count includes its share of the bonds, so a formally empty shell has one too.", "Energies are from the Fermi level, and states are counted down to −12 eV, or −17 for In 5s, In 5p and B 2p. A shell may have gaps between its marks, so its centre is a mean and needn't be a level. Weight in a distant band can pull a mark far out, and the centre too.", "Densities of states are of both spins, and are converged to about 5%, except beside narrow peaks and in dips. Those at the Fermi level are averaged over about 0.1 eV, so beside a steep edge they take in its tail.", "The rest of the states lies in shells that aren't named, such as most elements' outer s, or in no orbital, as between the atoms. Most metals' empty p shells aren't projected on, so their neighbours' counts and shares take in part of that weight.", "These states are calculated without spin–orbit coupling, which would split In 5p and Ir 5d."], "structure": {"cell": {"a": 5.695, "b": 2.925, "c": 9.212}, "sites": [["Ir", "2a", 0, 0, 0], ["Ir", "4j", 0.0025, 0.5, 0.2718], ["In", "2e", 0.25, 0, 0.5093], ["B", "2e", 0.25, 0, 0.1944], ["B", "2f", 0.25, 0.5, 0.8965]], "relaxed_in": "r²SCAN", "starting_structure": "a calculated one from the Alexandria database"}, "values": {"filled_shells": {"Ir 5d": {"electrons_per_atom": 7.9, "centre_eV": -3.95, "lower_mark_eV": -7.4, "upper_mark_eV": -1.3}, "In 5s": {"electrons_per_atom": 0.9, "centre_eV": -7.69, "lower_mark_eV": -10.9, "upper_mark_eV": -3.8}, "In 5p": {"electrons_per_atom": 2.2, "centre_eV": -5.11, "lower_mark_eV": -9.8, "upper_mark_eV": -1.7}, "B 2p": {"electrons_per_atom": 2.4, "centre_eV": -5.58, "lower_mark_eV": -8.5, "upper_mark_eV": -2.4}}, "states_at_the_fermi_level_per_eV_per_atom": 0.29, "mean_states_per_eV_per_atom_in_ranges_from_the_fermi_level": {"−1.5 to 0 eV": 0.39, "−0.3 to 0 eV": 0.29, "0 to 0.3 eV": 0.3, "0 to 1.5 eV": 0.4}, "shares_at_the_fermi_level_percent": {"Ir 5d": 73, "B 2p": 10, "In 5p": 6, "In 5s": 1, "the rest": 10}, "states_at_the_fermi_level_per_eV_per_atom_of_its_element": {"Ir 5d": 0.42, "In 5s": 0.022, "In 5p": 0.11, "B 2p": 0.087}}, "ground_state": {"method": "r²SCAN", "program": "our DFT code", "energy_above_hull_meV_per_atom": 57, "magnetic_order": "none"}, "notes_on_the_results": {"notes": ["Within 1.5 eV of the Fermi level the density of states, per eV and atom and averaged over about 0.1 eV, is highest (0.58) at +1.05 eV. Within 1.5 eV of the Fermi level it is lowest (0.29) at the Fermi level."]}, "run_times": {"this_property": ["Our DFT code, r²SCAN single point with density of states (12 atoms, 288 k-points, 1,848-point k-mesh for the density of states): 18 s on 16 vCPUs (AMD EPYC)."]}}